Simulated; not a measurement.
{"series": "Capture at the levels of H_i in bixbyite Sc₂O₃", "what_changes": "the charge", "about": "These values are gathered from the members' own records, and the series may have further members that aren't given here. A pair of members is compared in the methods that have both. The methods disagree on it if two put it in opposite orders, each by more than any stated margin, and it's otherwise too close to tell if one is within that margin. Signs are counted likewise. A percentage is null where the mean size is within the margin. Agreement between methods doesn't show that they're right.", "quantities": [{"quantity": "the level above the valence band, in eV", "methods_and_checks": ["DFT, in supercells of 120 to 224 sites, with the screened hybrid HSE06, r²SCAN with 1/ε∞ of exact exchange (DD-r²SCAN), the middle-range hybrid HISS and plain r²SCAN. Each has its own band edges and its own curves, along the line between the two charges' minima. A small v is a vacancy. HSE06's levels passed their lab check, missing 55 measured ones, mostly in Si, Ge and GaN, by 0.13 eV on average (10% of the gap), while HISS's and r²SCAN's failed it. HSE06's differences within a host missed by 0.14 eV, nearly their own mean size, its only three in oxides were about 0.4 eV too shallow, and no gate oxide or silicon nitride was checked."], "members": [{"member": "(+1/0)", "note": "0 is never the stable charge. Its own record has further notes.", "HSE06": 5.4, "DD-r²SCAN": 5.84, "HISS": 6.08, "r²SCAN": 4.4}, {"member": "(0/-1)", "note": "0 is never the stable charge.", "HSE06": 2.19, "DD-r²SCAN": 2.75, "HISS": 2.77, "r²SCAN": 1.52}], "agreement": {"margin": 0.03, "all methods": {"on_each_member's_sign": {"agree": 2, "disagree": 0}, "on_each_pair's_order": {"disagree": 0}}, "DD-r²SCAN against HSE06": {"on_each_member's_sign": {"agree": 2, "disagree": 0}, "on_each_pair's_order": {"disagree": 0}, "mean_difference": 0.5, "mean_absolute_difference_as_percent_of_the_mean_size": 13.2, "mean_absolute_difference_in_changes_between_members_as_percent_of_their_mean_size": 3.7}, "HISS against HSE06": {"on_each_member's_sign": {"agree": 2, "disagree": 0}, "on_each_pair's_order": {"disagree": 0}, "mean_difference": 0.63, "mean_absolute_difference_as_percent_of_the_mean_size": 16.6, "mean_absolute_difference_in_changes_between_members_as_percent_of_their_mean_size": 3.1}, "r²SCAN against HSE06": {"on_each_member's_sign": {"agree": 2, "disagree": 0}, "on_each_pair's_order": {"disagree": 0}, "mean_difference": -0.835, "mean_absolute_difference_as_percent_of_the_mean_size": 22.0, "mean_absolute_difference_in_changes_between_members_as_percent_of_their_mean_size": 10.3}}}, {"quantity": "the mean of the two charges' relaxation energies, in eV", "methods_and_checks": ["DFT, in supercells of 120 to 224 sites, with the screened hybrid HSE06, r²SCAN with 1/ε∞ of exact exchange (DD-r²SCAN), the middle-range hybrid HISS and plain r²SCAN. Each has its own band edges and its own curves, along the line between the two charges' minima. A small v is a vacancy. These missed their lab check: 20 in HSE06, mostly in GaN, were too large by 0.17 eV on average (53% of their mean), as an offset and not a factor, though changes within a host were good to 28%."], "members": [{"member": "(+1/0)", "note": "0 is never the stable charge. Its own record has further notes. HSE06's, DD-r²SCAN's, HISS's and r²SCAN's rest on an extended curve.", "HSE06": 4.29, "DD-r²SCAN": 4.6, "HISS": 4.88}, {"member": "(0/-1)", "note": "0 is never the stable charge.", "HSE06": 1.54, "DD-r²SCAN": 1.65, "HISS": 1.74, "r²SCAN": 1.36}]}, {"quantity": "the classical barrier to capturing an electron, in eV, where the level is in the gap and the curves give one under 2.5", "methods_and_checks": ["DFT, in supercells of 120 to 224 sites, with the screened hybrid HSE06, r²SCAN with 1/ε∞ of exact exchange (DD-r²SCAN), the middle-range hybrid HISS and plain r²SCAN. Each has its own band edges and its own curves, along the line between the two charges' minima. A small v is a vacancy. These missed their lab check: half of 16 in HSE06 were 0.12 to 2.3 eV where the measured activation energy is under 0.09, so a high one doesn't show that the real capture is slow."], "members": [{"member": "(+1/0)", "note": "0 is never the stable charge. Its own record has further notes. HSE06's, DD-r²SCAN's, HISS's and r²SCAN's rest on an extended curve."}, {"member": "(0/-1)", "note": "0 is never the stable charge."}]}, {"quantity": "the classical barrier to capturing a hole, in eV, where the level is in the gap and the curves give one under 2.5", "methods_and_checks": ["DFT, in supercells of 120 to 224 sites, with the screened hybrid HSE06, r²SCAN with 1/ε∞ of exact exchange (DD-r²SCAN), the middle-range hybrid HISS and plain r²SCAN. Each has its own band edges and its own curves, along the line between the two charges' minima. A small v is a vacancy. These missed their lab check: half of 16 in HSE06 were 0.12 to 2.3 eV where the measured activation energy is under 0.09, so a high one doesn't show that the real capture is slow."], "members": [{"member": "(+1/0)", "note": "0 is never the stable charge. Its own record has further notes.", "HSE06": 0.08, "r²SCAN": 0.0}, {"member": "(0/-1)", "note": "0 is never the stable charge. HSE06's, DD-r²SCAN's, HISS's and r²SCAN's rest on an extended curve.", "r²SCAN": 0.03}]}]}